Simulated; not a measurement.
{"formula": "UCl3·6H2O", "space_group": "P2/c", "property": "Bader charges", "method": {"name": "r²SCAN+rVV10, with Bader's analysis of the density", "program": "our DFT code", "known_error": "In our tests on over 100 crystals, our DFT code's and VASP's mean charges of an element differed by 0.01 e in the median, and by about 0.3 e at most, in perchlorates, where our DFT code's match a calculation with all the electrons."}, "notes": ["A Bader charge is not an oxidation state: in a salt it's usually smaller, and in an alloy it also counts how the atoms share the space.", "Our own script averages the atoms' charges, and gives any maximum of the density on a bond between two like atoms of a non-metal or metalloid to those atoms.", "The values leave out spin–orbit coupling.", "The remaining notes are on the crystal's structure and ground state.", "A partly filled 5f shell has several states in r²SCAN, and a calculation can end in one that is up to 0.1 eV per atom above the lowest, with another gap and another ranking of the magnetic orders.", "The ground state's moments on uranium are the spins alone, without the orbital moments that spin–orbit coupling brings. The real moments on uranium, and their order, may be quite different, or they may vanish.", "r²SCAN puts the filled 5f levels of uranium too high and the empty ones too low, so the real gap may be much wider than r²SCAN's, as it was by 1.5 to 2 eV in our tests of three dioxides.", "With spin–orbit coupling a gap in r²SCAN+rVV10 is usually too narrow, so it needn't be nearer the real one than the gap without.", "r²SCAN+rVV10 can choose the wrong magnetic order, or give one to a crystal that really has none."], "caution": "The crystal's structure or ground state is in some doubt; see the notes after the results.", "structure": {"cell": {"a": 7.989, "b": 6.53, "c": 12.103, "beta": 127.49}, "sites": [["U", "2e", 0, 0.1484, 0.25], ["O", "4g", 0.0592, 0.4264, 0.1396], ["O", "4g", 0.2715, 0.0455, 0.2187], ["O", "4g", 0.3391, 0.3052, 0.4438], ["H", "4g", 0.0271, 0.4488, 0.8918], ["H", "4g", 0.2004, 0.4723, 0.1755], ["H", "4g", 0.2594, 0.091, 0.1369], ["H", "4g", 0.337, 0.0893, 0.7413], ["H", "4g", 0.378, 0.3442, 0.5347], ["H", "4g", 0.4719, 0.2634, 0.4626], ["Cl", "2f", 0.5, 0.62, 0.25], ["Cl", "4g", 0.2094, 0.1804, 0.9479]], "relaxed_in": "r²SCAN+rVV10", "starting_structure": "a calculated one from the Materials Project"}, "values": {"mean_charges_e": {"U": 2.32, "O": -1.25, "H": 0.62, "Cl": -0.74}, "mean_basin_volumes_Å3": {"U": 19.3, "O": 17.8, "H": 2.1, "Cl": 33.0}}, "ground_state": {"method": "r²SCAN+rVV10", "program": "our DFT code", "energy_above_hull_meV_per_atom": 3, "magnetic_order": "ferromagnetic", "kind_of_order_is_decided_in_this_method": false}, "notes_on_the_results": {"notes": ["The remaining notes are on the crystal's structure and ground state.", "The magnetic order is undecided, since the lowest states are too close to rank with confidence."]}, "run_times": {"this_property": ["Our DFT code, r²SCAN+rVV10 single point with Bader charges (44 atoms, 80 k-points, spin-polarised): 1.8 min on 16 vCPUs (AMD EPYC)."]}}